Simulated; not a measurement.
{"formula": "CsSCN", "space_group": "Pnma", "property": "relaxed structure and ground state", "method": {"name": "PBE", "program": "dft", "in_general": "The crystal is relaxed with density functional theory in a plane-wave PAW code, using PBE, a GGA functional, with spin. DFT starts from a learned potential's guess (PET-MAD or PET-OMat) where that lies near the starting structure, and from the starting structure too where the guess goes far. A few collinear magnetic orders are tried wherever a moment survives, and the relaxation keeps the starting symmetry unless such an order lowers it. All this is at 0 K, for perfectly ordered crystals, without zero-point energy, spin–orbit coupling, a Hubbard U or long-range dispersion forces."}, "structure": {"cell": {"a": 8.219, "b": 6.598, "c": 8.51}, "sites": [["Cs", "4c", 0.1867, 0.25, 0.0987], ["C", "4c", 0.1884, 0.25, 0.5533], ["N", "4c", 0.2991, 0.25, 0.4633], ["S", "4c", 0.0376, 0.25, 0.6796]], "relaxed_in": "PBE", "starting_structure": "a calculated one from the Materials Project", "before_relaxation": {"space_group": "Pnma", "cell": {"a": 8.129, "b": 6.44, "c": 8.51}, "sites": [["Cs", "4c", 0.1805, 0.25, 0.1048], ["C", "4c", 0.1735, 0.25, 0.5589], ["N", "4c", 0.285, 0.25, 0.4678], ["S", "4c", 0.0241, 0.25, 0.6874]]}}, "values": {"volume_Å3_per_atom": 28.85, "density_g_per_cm3": 2.75, "formation_energy_eV_per_atom": -0.455, "band_gap_eV": 4.28, "least_direct_gap_eV": 4.31, "magnetic_order": "none"}, "notes_on_the_results": {"notes": ["Relaxed CsSCN: space group Pnma, 16 atoms in the primitive cell, 28.85 Å³ per atom, 2.75 g/cm³", "Neighbours: Cs has 4 N (1 at 3.23, 1 at 3.24 and 2 at 3.50 Å), 3 C (2 at 3.48 and 1 at 3.87 Å) and 6 S at 3.73 to 4.22 Å [2 more C at 4.29 to 4.32 Å]. C has 1 N at 1.19 Å, 1 S at 1.64 Å (N–C–S 179°) and 2 Cs at 3.48 Å. N has 1 C at 1.19 Å and 4 Cs (1 at 3.23, 1 at 3.24 and 2 at 3.50 Å). S has 1 C at 1.64 Å and 6 Cs at 3.73 to 4.22 Å.", "Formation energy: −0.455 eV per atom, from bcc Cs (space group Im-3m), graphite (space group P6_3/mmc), N₂ molecules and orthorhombic S₈ (space group Fddd).", "Magnetism: no moments survive from a start with parallel spins.", "Band gap (PBE): 4.28 eV, indirect, from the zone-boundary point k = (0, 0.5, 0.5) to Γ. The least direct gap is 4.31 eV, at Γ. Here k is in the reciprocal axes of the conventional cell."]}, "run_times": {"this_calculation": ["PBE single point, 2 runs (16 atoms): 10 s (24 k-points, spin-polarised) and 13 s (96 k-points) on 4 vCPUs (Intel Xeon).", "PBE relaxation (16 atoms, 24 k-points, 7 steps): 18 s on 4 vCPUs (Intel Xeon).", "PBE single point with band energies (16 atoms, 24 k-points, bands at 58 k-points): 13 s on 16 vCPUs (Intel Xeon).", "PBE single point with band energies (16 atoms, 24 k-points, bands at 18 k-points): 9 s on 4 vCPUs (Intel Xeon).", "Together these used 6.8 vCPU-minutes."]}}